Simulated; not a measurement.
{"formula": "Cs2BaZnBi2", "space_group": "Pmc2_1", "property": "Bader charges", "method": {"name": "r²SCAN+rVV10, with Bader's analysis of the density", "program": "our DFT code", "known_error": "In our tests on over 100 crystals, our DFT code's and VASP's mean charges of an element differed by 0.01 e in the median, and by about 0.3 e at most, in perchlorates, where our DFT code's match a calculation with all the electrons."}, "notes": ["Sites are numbered by element in the order of the structure's list, and are given only where an element's atoms differ by 0.05 e or more.", "A Bader charge is not an oxidation state: in a salt it's usually smaller, and in an alloy it also counts how the atoms share the space.", "Our own script averages the atoms' charges, and gives any maximum of the density on a bond between two like atoms of a non-metal or metalloid to those atoms.", "Electrons between the atoms, as in an electride, count as an atom's unless the density has a maximum there.", "The values leave out spin–orbit coupling."], "caution": "The crystal's structure or ground state is in some doubt; see the notes after the results.", "values": {"mean_charges_e": {"Cs": 0.64, "Ba": 1.3, "Zn": 0.08, "Bi": -1.33}, "charges_of_unlike_sites_e": {"Cs1": 0.61, "Cs2": 0.67, "Bi1": -1.21, "Bi2": -1.45}, "mean_basin_volumes_Å3": {"Cs": 41.1, "Ba": 31.0, "Zn": 25.5, "Bi": 54.8}}, "structure": {"cell": {"a": 4.899, "b": 10.44, "c": 9.711}, "sites": [["Cs", "2a", 0, 0.1605, 0], ["Cs", "2b", 0.5, 0.0877, 0.3227], ["Ba", "2a", 0, 0.4825, 0.369], ["Zn", "2b", 0.5, 0.3374, 0.633], ["Bi", "2a", 0, 0.202, 0.615], ["Bi", "2b", 0.5, 0.4019, 0.1144]], "relaxed_in": "r²SCAN+rVV10", "starting_structure": "a calculated one from the Alexandria database"}, "ground_state": {"method": "r²SCAN+rVV10", "program": "our DFT code", "energy_above_hull_meV_per_atom": 49, "magnetic_order": "none"}, "notes_on_the_results": {"notes": ["The remaining notes are on the crystal's structure and ground state.", "The ground state's bands, in r²SCAN+rVV10, touch or overlap only slightly, and that functional can close a real gap."]}, "run_times": {"this_property": ["Our DFT code, r²SCAN+rVV10 single point with Bader charges (12 atoms, 200 k-points): 35 s on 16 vCPUs (Intel Xeon)."]}}